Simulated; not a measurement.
{"formula": "GeTa2O6", "space_group": "Cc", "property": "spontaneous polarisation and its reversal", "method": {"name": "r²SCAN, by the Berry phase along a path from a relaxed non-polar structure, at 0 K", "program": "The DFT code, with our own scripts for that structure, the path, the branch and the barrier", "known_error": "In our tests on 22 ferroelectric phases, the polarisation at 0 K was typically 28% from the one measured at finite temperature and usually too high, by half or more in all five with barriers under 5 meV per atom. At worst it was 6.6 times the measured one in SrBi₂Ta₂O₉ and 3.5 times in Sn₂P₂S₆, or 1.9 and 2.3 times other published values, which we took up only after seeing those misses. No measurement tests the barrier or the field."}, "notes": ["The polarisation is the change from the reference, a non-polar structure halfway to the reversed crystal, on the one branch that the Berry phase follows over 6 points of a path from there to the crystal, which are interpolated and not relaxed. It is the charge that this route carries, and one that moves other atoms, or turns whole molecules, can give another size or the opposite sign.", "The components add as vectors along the cell's oblique axes, and so aren't projections.", "The reference was relaxed with its symmetry held, and is given with its own axes, origin and order of sites.", "The shifts of the crystal's sites run from the reference to the crystal, and are measured from the mean of the O atoms.", "The reference is the top of the path. Another route could be easier.", "The ideal field comes from the path's steepest slope of the energy against the polarisation, with the whole crystal turning over at once. Real crystals switch at far lower fields, by moving the walls between domains, if they don't break down first.", "The values leave out spin–orbit coupling.", "The remaining notes are on the crystal's structure and ground state.", "The gap in r²SCAN is typically 20 to 30% too narrow, by our tests."], "structure": {"cell": {"a": 16.899, "b": 4.856, "c": 5.547, "beta": 90.03}, "sites": [["Ge", "4a", 0, 0.1913, 0], ["Ta", "4a", 0.1637, 0.2474, 0.3717], ["Ta", "4a", 0.3269, 0.2544, 0.034], ["O", "4a", 0.0618, 0.0776, 0.299], ["O", "4a", 0.1348, 0.4577, 0.6353], ["O", "4a", 0.2104, 0.0628, 0.0494], ["O", "4a", 0.2739, 0.4359, 0.3448], ["O", "4a", 0.3503, 0.0441, 0.7606], ["O", "4a", 0.4235, 0.4245, 0.0806]], "relaxed_in": "r²SCAN", "starting_structure": "a guess, made by putting other elements into another crystal's structure, and relaxing or resizing it with learned potentials"}, "values": {"spontaneous_polarisation_μC_per_cm2": 27.5, "switching_barrier_upper_bound_meV_per_atom": 3.8, "polar_well_depth_upper_bound_meV_per_atom": 3.8, "ideal_switching_field_upper_bound_MV_per_cm": 2.7, "its_components_along_the_axes_μC_per_cm2": {"a": 16.7, "c": 21.9}, "quanta_between_branches_μC_per_cm2": {"a": 119, "c": 39.1}, "shifts_along_the_polarisation_Å": {"Ge": 0.32, "Ta1": 0.07, "Ta2": 0.05, "O1": 0.01, "O2": 0.02, "O3": 0.02, "O4": 0.0, "O5": 0.01, "O6": -0.06}, "reference_band_gap_eV": 2.68, "reference_energy_above_the_crystal_meV_per_atom": 3.8, "reference_structure": {"space_group": "C2/c", "cell": {"a": 16.862, "b": 4.865, "c": 5.527, "beta": 90.47}, "sites": [["Ge", "4e", 0, 0.1862, 0.25], ["Ta", "8f", 0.1682, 0.246, 0.6673], ["O", "8f", 0.0685, 0.0799, 0.6029], ["O", "8f", 0.1424, 0.4553, 0.9369], ["O", "8f", 0.218, 0.0645, 0.3506]]}}, "ground_state": {"method": "r²SCAN", "program": "dft", "energy_above_hull_meV_per_atom": 18, "magnetic_order": "none"}, "notes_on_the_results": {"notes": ["The path has a gap at every point that was calculated."]}, "run_times": {"this_property": ["r²SCAN relaxation (18 atoms, 36 k-points, 8 steps): 13 s on 16 vCPUs (AMD EPYC).", "r²SCAN single point (18 atoms, 192 k-points): 5 s on 16 vCPUs (AMD EPYC).", "r²SCAN single point with band energies (18 atoms, 36 k-points, bands at 89 k-points): 10 s on 16 vCPUs (AMD EPYC).", "r²SCAN single point with band energies, 2 runs (18 atoms, 36 k-points): 18 s (bands at 34 k-points) and 27 s (bands at 30 k-points) on 4 vCPUs (Intel Xeon).", "r²SCAN single point with Berry-phase polarisation, 6 runs (18 atoms, 5×5×5 k-mesh): 59 s to 2.3 min each on 4 vCPUs (Intel Xeon), summing to 12 min.", "Together these used 57 vCPU-minutes."]}}